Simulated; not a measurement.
{"formula": "Nd3RuO7", "space_group": "Amm2", "property": "surface energy and band edges", "of": {"face": "(1 1 0)", "terminations": ["half a plane of O, with O at 0.51 Å and O at 0.82 Å beneath it as cut", "half a plane of O, with O at 0.51 Å and O at 0.82 Å beneath it as cut"]}, "method": {"name": "r²SCAN on a slab", "program": "our DFT code", "known_error": "Magnets with a gap are untested, and on ten faces of other crystals ionisation energies were on average 0.8 eV too low in r²SCAN and 0.4 eV off in HSE06, and up to 1.7 and 1.1 too low."}, "notes": ["The slab was started in the crystal's magnetic order, and no other was tried at the face.", "The band edges are the crystal's own, and leave out the face's states in the gap, which either side may hold.", "The moments are sizes, for each element's outermost atoms, however deep those lie. Each is within a sphere whose radius is about 0.4 of its atom's shortest bond, so a change in that bond at the face changes the value by that alone.", "The cut leaves half of one plane on each side, and a face that ends in a whole plane can have very different values.", "The cut breaks 14.1 Nd–O (2.37 to 2.58 Å) and 2.0 Ru–O (1.97 to 1.98 Å) bonds per nm², for the two new faces together.", "The slab's two sides end in the same planes, but their atoms may lie differently, so its energy and stress are their means, and any pair of numbers has one for each.", "The slab's atoms weren't shaken in DFT, so any distortion that orders the orbitals at the face may have been missed. In our tests with a U on six faces whose ions have a choice of orbitals, shaking lowered two surface energies, by 12 and 23%.", "The band edges leave out the 4f levels of Nd, which may really lie in the gap and set the ionisation energy or the affinity.", "The slab is bare and stoichiometric. A learned potential (PET-OMat) chose its cut and starting positions, from which r²SCAN relaxed it, with its middle held. A reconstruction may have been missed.", "The remaining notes are on the crystal's structure and ground state.", "Nd is calculated as trivalent, with its 4f electrons held in the core, so their moment and levels are left out. Its PAW file is pslibrary's, regenerated with an added f projector that was set by agreement with VASP.", "r²SCAN can choose the wrong magnetic order, or give one to a crystal that really has none."], "caution": "Some of these results are doubtful; see the notes after them.", "values": {"mean_surface_energy_J_per_m2": 1.13, "ionisation_energy_eV": [5.86, 5.78], "electron_affinity_eV": [4.61, 4.53], "filled_surface_states_above_valence_top_eV": 0.76, "empty_surface_states_below_conduction_bottom_eV": 0.11, "mean_tensile_surface_stress_averaged_over_directions_N_per_m": 0.8, "outer_atoms_move_out_from_slab_middle_A": [{"O": -0.15}, {"O": -0.18}], "moment_within_spheres_of_topmost_atoms_μB": [{"Ru": 1.37}, {"Ru": 1.36}], "their_moment_within_spheres_in_the_crystal_μB": [{"Ru": 1.52}, {"Ru": 1.52}]}, "structure": {"cell": {"a": 7.514, "b": 10.922, "c": 7.504}, "sites": [["Nd", "4c", 0.2475, 0, 0], ["Nd", "4d", 0, 0.2184, 0.3386], ["Nd", "4e", 0.5, 0.2252, 0.7234], ["Ru", "4c", 0.2515, 0, 0.5347], ["O", "2a", 0, 0, 0.4583], ["O", "2b", 0.5, 0, 0.6216], ["O", "4d", 0, 0.1331, 0.0582], ["O", "4e", 0.5, 0.1308, 0.0027], ["O", "8f", 0.2111, 0.1248, 0.7229], ["O", "8f", 0.2934, 0.127, 0.3628]], "relaxed_in": "r²SCAN", "starting_structure": "a calculated one from the Materials Project", "slab": {"atoms": 264, "thickness_A": 18.6, "surface_cell": {"a": 13.26, "b": 15.01, "gamma": 90.0}}}, "ground_state": {"method": "r²SCAN", "program": "our DFT code", "energy_above_hull_meV_per_atom": 0, "magnetic_order_without_4f_moments": "antiferromagnetic"}, "notes_on_the_results": {"notes": ["A calculation of the band edges in HSE06 failed.", "Another cut of this face, which the learned potential puts about as low or lower, wasn't calculated to the end or failed a check.", "The remaining notes are on the crystal's structure and ground state.", "The crystal's relaxation began in space group Cmcm with 22 atoms in the primitive cell, and didn't keep that symmetry.", "The pattern of the opposed spins is in doubt, since the order that was lowest in rougher runs seems to lack a change of structure by which the ground state gained.", "Without a U, the gap in r²SCAN of a compound with moments on an open d shell can be several times too narrow.", "The ground state leaves out spin–orbit coupling, which is strong on Ru, and can change or remove the moments, and with them the order and any gap."]}, "run_times": {"this_property": ["The learned potential PET-OMat, first guess at the structure, which DFT may not use (44 atoms): 11 s on 4 vCPUs (AMD EPYC).", "The learned potential PET-OMat, screening and relaxations of candidate slabs, 5 runs: from 1.9 min (at most 96 atoms, 1 face) to 12 min (at most 200 atoms, 8 faces) on 16 vCPUs (AMD EPYC), summing to 23 min.", "Our DFT code, r²SCAN single point, 26 runs (spin-polarised): from 25 s (44 atoms, 16 k-points) to 21 min (264 atoms, 4 k-points, cell with vacuum) on 16 vCPUs (AMD EPYC), summing to 2.9 h.", "Our DFT code, r²SCAN single point, 8 runs (spin-polarised): from 5.4 min (44 atoms, 378 k-points) to 95 min (264 atoms, 20 k-points, cell with vacuum) on 32 vCPUs, summing to 4.6 h.", "Our DFT code, r²SCAN relaxation in a fixed cell, 8 runs (spin-polarised, cell with vacuum): from 3.4 min (88 atoms, 6 k-points, 8 steps) to 15 min (176 atoms, 4 k-points, 10 steps) on 16 vCPUs (AMD EPYC), summing to 73 min.", "Our DFT code, r²SCAN relaxation in a fixed cell, 4 runs (spin-polarised, cell with vacuum): from 9.2 min (264 atoms, 4 k-points, 6 steps) to 99 min (264 atoms, 9 k-points, 21 steps) on 32 vCPUs, summing to 2.3 h.", "Our DFT code, r²SCAN single point with band energies, 3 runs (spin-polarised): from 29 s (44 atoms, 18 k-points, bands at 1 k-point) to 12 min (132 atoms, 15 k-points, bands at 17 k-points, cell with vacuum) on 16 vCPUs (AMD EPYC), summing to 24 min.", "Our DFT code, r²SCAN single point with band energies, 3 runs (spin-polarised, cell with vacuum): from 13 min (132 atoms, 54 k-points, bands at 17 k-points) to 83 min (264 atoms, 20 k-points, bands at 14 k-points) on 32 vCPUs, summing to 2.0 h.", "Our DFT code, HSE06 single point with band energies (44 atoms, 18 k-points, bands at 1 k-point, spin-polarised): 11 min on 32 vCPUs (AMD EPYC).", "Our DFT code, HSE06 single point, unfinished (88 atoms, 6 k-points, spin-polarised, cell with vacuum): 5.0 h on 32 vCPUs (AMD EPYC).", "Our DFT code, HSE06 single point, out of memory (176 atoms, 4 k-points, spin-polarised, cell with vacuum): 1.9 min on 16 vCPUs (AMD EPYC).", "Together these used 526 vCPU-hours.", "These runs were for 8 cuts of its faces together."]}}